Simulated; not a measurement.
{"formula": "Ba2MnO4", "space_group": "Pnma", "property": "band gap", "method": {"name": "HSE06, without phonons or spin–orbit coupling", "program": "dft", "known_error": "In our tests on 44 magnetic insulators of 3d metals, HSE06 missed the measured gap, mostly an edge of absorption, by 0.7 eV on average, and was usually too wide."}, "notes": ["Coordinates of k are in the reciprocal axes of the conventional cell.", "The remaining notes are on the crystal's structure and ground state.", "r²SCAN+U can choose the wrong magnetic order, or give one to a crystal that really has none."], "caution": "The crystal's structure or ground state is in some doubt; see the notes after the results.", "values": {"band_gap_eV": 2.37, "gap_type": "direct", "valence_top_at": "zone-boundary point k = (0, 0.5, 0.5)", "conduction_bottom_at": "zone-boundary point k = (0, 0.5, 0.5)", "least_direct_gap_eV": 2.37, "sizes_of_the_largest_moments_within_atomic_spheres_μB": {"Mn": 2.31}}, "structure": {"cell": {"a": 7.669, "b": 5.786, "c": 10.491}, "sites": [["Ba", "4c", 0.0004, 0.25, 0.1977], ["Ba", "4c", 0.3585, 0.25, 0.9172], ["Mn", "4c", 0.288, 0.25, 0.5754], ["O", "4c", 0.0169, 0.25, 0.8919], ["O", "4c", 0.1755, 0.25, 0.4212], ["O", "8d", 0.2011, 0, 0.6418]], "relaxed_in": "r²SCAN+U (U = 1.7 eV on Mn)", "starting_structure": "a guess, made by putting other elements into another crystal's structure, and relaxing or resizing it with learned potentials"}, "ground_state": {"method": "r²SCAN+U", "program": "dft", "energy_above_hull_meV_per_atom": 89, "band_gap_eV": 1.08, "magnetic_order": "antiferromagnetic"}, "notes_on_the_results": {"notes": ["The remaining notes are on the crystal's structure and ground state.", "The crystal's relaxation moved far from the starting structure.", "The crystal's relaxation began in space group P2_1/c with 28 atoms in the primitive cell, and ended within 0.03 Å of the higher symmetry of space group Pnma.", "Another structure of this formula, one from the Materials Project in space group I4/mmm, lies 62 meV per atom below the crystal."]}, "run_times": {"this_property": ["HSE06 single point with band energies (28 atoms, 18 k-points, bands at 6 k-points, spin-polarised): 2.5 min on 16 vCPUs (Intel Xeon)."]}}